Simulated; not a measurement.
{"formula": "Mg3Si2O5(OH)4", "space_group": "P6_3cm", "property": "phonon spectrum", "method": {"name": "harmonic phonons by finite displacements in r²SCAN+rVV10", "program": "The DFT code for the forces and phonopy 4.13 for the interpolation, with our own scripts for the force constants and sums", "known_error": "In our tests of r²SCAN on insulators without moments, the highest optical frequency at Γ, without any longitudinal shift, was typically 1.3% from the measured one (91 crystals) and the entropy at 298 K 1.2% (62), with nine in ten within about 6 and 4%, but one soft polar mode was 30% too low."}, "notes": ["The force constants are from frozen waves at 4 distinct wavevectors, on a superlattice that is at least 10 Å across.", "The LO–TO splitting is from Born charges and ε∞ found by perturbation theory with r²SCAN.", "The sums over the modes are given whether or not the crystal survives to each temperature, and leave out anharmonicity and thermal expansion.", "An instability between the calculated wavevectors could be missed, as could a weak one to a uniform strain.", "The Debye temperature is that of a Debye spectrum with the same mean frequency, and can lie far from the usual one, which rests on the sound waves.", "The dispersion's lines are in the reciprocal axes of the conventional cell, and run from Γ up to the wave that doubles the primitive cell. A point with * is interpolated, which is least sure for the lowest branches, and can make a real mode imaginary. At ζ = 0 the longitudinal modes have their shift for that direction. Only the lowest and the highest modes are listed, and … stands for the rest.", "The remaining notes are on the crystal's structure and ground state.", "The gap in r²SCAN+rVV10 is typically 20 to 30% too narrow, by our tests."], "caution": "Some of these results are doubtful; see the notes after them.", "structure": {"cell": {"a": 5.302, "c": 14.436}, "sites": [["Mg", "6c", 0.3316, 0, 0], ["H", "2a", 0, 0, 0.1445], ["H", "6c", 0.3471, 0, 0.3665], ["Si", "4b", "1/3", "2/3", 0.1918], ["O", "2a", 0, 0, 0.0781], ["O", "4b", "1/3", "2/3", 0.0814], ["O", "6c", 0.3344, 0, 0.4329], ["O", "6c", 0.4889, 0, 0.2336]], "relaxed_in": "r²SCAN+rVV10", "starting_structure": "a measured one from the Crystallography Open Database"}, "values": {"has_imaginary_modes": false, "highest_frequency_cm-1": 3851, "optical_frequencies_at_gamma_cm-1": [30, 30, 99, 114, 117, 129, 129, 132, 132, 206, 206, 209, 209, 225, 237, 268, 268, 284, 284, 308, 308, 308, 308, 321, 321, 331, 331, 336, 343, 353, 354, 367, 372, 372, 375, 375, 386, 393, 398, 419, 419, 421, 421, 433, 433, 434, 434, 445, 445, 446, 446, 469, 469, 478, 478, 480, 486, 491, 491, 499, 499, 505, 505, 543, 612, 612, 613, 616, 616, 626, 626, 629, 629, 690, 692, 713, 717, 718, 718, 721, 721, 770, 775, 780, 780, 782, 782, 948, 948, 948, 948, 971, 977, 1057, 1057, 1059, 1116, 3797, 3797, 3797, 3797, 3815, 3835, 3851, 3851], "frequencies_at_zone_boundary_cm-1": {"A": [21, 21, 21, 21, 67, 67, 114, 114, 130, 130, 130, 130, 207, 207, 207, 207, 237, 237, 275, 275, 275, 275, 308, 308, 308, 308, 327, 327, 327, 327, 339, 339, 354, 354, 373, 373, 373, 373, 377, 377, 401, 401, 420, 420, 420, 420, 434, 434, 434, 434, 446, 446, 446, 446, 473, 473, 473, 473, 483, 483, 491, 491, 502, 502, 502, 502, 611, 611, 614, 614, 614, 614, 627, 627, 627, 627, 692, 692, 717, 717, 719, 719, 719, 719, 772, 772, 781, 781, 781, 781, 948, 948, 948, 948, 974, 974, 1058, 1058, 1116, 1116, 3796, 3796, 3796, 3796, 3835, 3835, 3851, 3851], "M": [98, 101, 131, 146, 147, 147, 186, 188, 197, 204, 207, 207, 220, 220, 234, 234, 235, 247, 275, 275, 276, 280, 291, 292, 293, 296, 296, 302, 313, 317, 318, 318, 332, 332, 366, 366, 368, 370, 376, 385, 399, 400, 400, 403, 426, 427, 439, 440, 444, 446, 450, 451, 452, 452, 473, 474, 476, 480, 494, 495, 498, 504, 513, 515, 516, 517, 574, 575, 598, 598, 609, 625, 633, 640, 642, 647, 665, 668, 677, 680, 680, 682, 750, 753, 780, 780, 782, 782, 817, 820, 946, 946, 1012, 1013, 1026, 1028, 1068, 1069, 1072, 1076, 3798, 3798, 3801, 3802, 3804, 3805, 3850, 3850], "L": [99, 99, 138, 138, 146, 146, 188, 188, 200, 200, 207, 207, 220, 220, 234, 234, 242, 242, 275, 275, 277, 277, 291, 291, 294, 294, 299, 299, 316, 316, 318, 318, 332, 332, 366, 366, 370, 370, 381, 381, 400, 400, 402, 402, 426, 426, 440, 440, 444, 444, 451, 451, 452, 452, 475, 475, 477, 477, 495, 495, 501, 501, 514, 514, 517, 517, 575, 575, 598, 598, 614, 614, 641, 641, 643, 643, 666, 666, 678, 678, 682, 682, 751, 751, 782, 782, 782, 782, 818, 818, 946, 946, 1012, 1012, 1027, 1027, 1069, 1069, 1074, 1074, 3798, 3798, 3802, 3802, 3804, 3804, 3850, 3850]}, "dispersion_cm-1": {"(ζ, 0, 0)": {"ζ = 0": [0, 0, 0, 30, 30, 99, 114, 117, 129, 129, 132, 132, 206, 206, 209, 209, 225, 237, 268, 268, "…", 3797, 3815, 3835, 3851, 3851], "ζ = 1/4*": [63, 79, 85, 107, 134, 136, 158, 159, 181, 187, 190, 190, 208, 211, 219, 219, "…", 3798, 3810, 3819, 3850, 3850], "ζ = 1/2": [98, 101, 131, 146, 147, 147, 186, 188, 197, 204, 207, 207, 220, 220, 234, "…", 3802, 3804, 3805, 3850, 3850]}, "(ζ, ζ, 0)": {"ζ = 0": [0, 0, 0, 30, 30, 99, 114, 117, 129, 129, 132, 132, 206, 206, 209, 209, 225, 237, 268, 268, "…", 3797, 3815, 3835, 3851, 3851], "ζ = 1/3*": [146, 153, 155, 155, 163, 163, 192, 193, 193, 196, 196, 197, 226, 226, 234, 234, 247, 247, 248, 253, 253, 256, 268, "…", 3800, 3801, 3801, 3802, 3802, 3850, 3850], "ζ = 1/2": [98, 101, 131, 146, 147, 147, 186, 188, 197, 204, 207, 207, 220, 220, 234, "…", 3802, 3804, 3805, 3850, 3850]}, "(0, 0, ζ)": {"ζ = 0": [0, 0, 0, 30, 30, 99, 114, 117, 129, 129, 132, 132, 206, 206, 209, 209, 225, 247, 268, 268, 284, 284, 308, 308, 308, 308, "…", 3797, 3797, 3835, 3835, 3851, 3851], "ζ = 1/4*": [11, 11, 28, 28, 35, 90, 114, 115, 129, 129, 131, 131, 207, 207, 208, 208, 229, 244, 270, 270, 281, 281, 308, 308, "…", 3797, 3797, 3797, 3797, 3835, 3835, 3851, 3851], "ζ = 1/2": [21, 21, 21, 21, 67, 67, 115, 115, 130, 130, 130, 130, 207, 207, 207, 207, 237, 237, 275, 275, 275, 275, 308, 308, 308, 308, 327, 327, 327, 327, 339, 339, 354, 354, 373, 373, 373, 373, 377, 377, 401, 401, 420, 420, 420, 420, "…", 1058, 1058, 1116, 1116, 3796, 3796, 3796, 3796, 3835, 3835, 3851, 3851]}}, "density_of_states": {"bin_width_cm-1": 200, "percent_of_modes": [10, 29, 24, 18, 5, 7, 0, 0, 0, 0, 0, 0, 0, 0, 0, 0, 0, 0, 3, 4]}, "mean_frequency_cm-1": 736, "mean_frequency_by_element_cm-1": {"Mg": 350, "H": 1645, "Si": 590, "O": 492}, "debye_temperature_of_the_mean_frequency_K": 1411, "widest_gap_cm-1": 2680, "branch_groups": [{"branches": 66, "range_cm-1": [0, 529], "kinetic_energy_percent": {"O": 62, "Mg": 26}}, {"branches": 24, "range_cm-1": [539, 820], "kinetic_energy_percent": {"H": 58, "O": 23, "Si": 15}}, {"branches": 10, "range_cm-1": [946, 1116], "kinetic_energy_percent": {"O": 70, "Si": 28}}, {"branches": 6, "range_cm-1": [3796, 3835], "kinetic_energy_percent": {"H": 94}}, {"branches": 2, "range_cm-1": [3850, 3851], "kinetic_energy_percent": {"H": 94}}], "zero_point_energy_meV_per_atom": 136.8, "vibrational_free_energy_meV_per_atom": {"50 K": 137, "100 K": 136, "200 K": 132, "298 K": 122, "600 K": 64, "1000 K": -61}, "vibrational_entropy_J_per_K_mol_atoms": {"50 K": 0.4, "100 K": 1.9, "200 K": 6.8, "298 K": 11.9, "600 K": 24.4, "1000 K": 35.3}, "isochoric_heat_capacity_J_per_K_mol_atoms": {"50 K": 0.9, "100 K": 4.0, "200 K": 10.6, "298 K": 14.9, "600 K": 20.2, "1000 K": 22.2}, "isochoric_specific_heat_at_298_K_J_per_g_K": 0.969, "mean_on_site_force_constant_N_per_m": {"Mg": 207, "H": 289, "Si": 738, "O": 383}, "rms_displacement_along_one_axis_at_298_K_Å": {"Mg": 0.081, "H": 0.165, "Si": 0.068, "O": 0.085}, "rms_displacement_along_one_axis_at_0_K_Å": {"Mg": 0.05, "H": 0.144, "Si": 0.041, "O": 0.056}, "rms_displacement_by_axis_at_298_K_Å": {"Mg": {"c": 0.094, "perpendicular to c": 0.074}, "H": {"c": 0.109, "perpendicular to c": 0.186}, "Si": {"c": 0.072, "perpendicular to c": 0.065}, "O": {"c": 0.085, "perpendicular to c": 0.086}}}, "measured": ["Measured on Mg3Si2O5(OH)4 (serpentine): Debye temperature 540 K (from elastic constants).", "Measured on Mg3Si2O5(OH)4 (chrysotile): heat capacity 273.68 J/(mol K) (298 K).", "Measured on Mg3Si2O5(OH)4 (chrysotile): heat capacity 273.86 J/(mol K) (298.15 K).", "Measured on Mg3Si2O5(OH)4 (antigorite): heat capacity 65.47 cal/(mol K) (298 K).", "Measured on Mg3Si2O5(OH)4 (antigorite): standard entropy 53.2 cal/(mol K) (298 K).", "Measured on Mg3Si2O5(OH)4 (serpentine): standard entropy 222.2 J/(mol K), or 12.34 J/(K·mol of atoms) (298 K).", "Measured on Mg3Si2O5(OH)4 (chrysotile): standard entropy 221.3 J/(mol K) (298 K)."], "ground_state": {"method": "r²SCAN+rVV10", "program": "dft", "energy_above_hull_meV_per_atom": 0, "magnetic_order": "none"}, "notes_on_the_results": {"notes": ["The optical frequencies at Γ are without the shift of the longitudinal modes, which takes none above the highest.", "The zone's boundary is listed only where a wave doubles the cell. The softest mode there has 52% of its kinetic energy on O, 27% on Mg and 20% on Si, and moves the atoms mostly perpendicular to c.", "The displacements are rough, since they rest on long waves that slide layers, chains or molecules past one another."]}, "run_times": {"this_property": ["r²SCAN+rVV10 single point (36 atoms, 72 k-points): 34 s on 4 vCPUs (Intel Xeon).", "r²SCAN+rVV10 single point, 97 runs: from 11 s (36 atoms, 72 k-points) to 84 s (72 atoms, 36 k-points) on 16 vCPUs, summing to 41 min.", "r²SCAN DFPT permittivity and Born charges with their ground state (36 atoms, 50 k-points, further k-points of its own for the field's response): 15 s on 16 vCPUs (AMD EPYC).", "phonopy, phonon spectrum and thermal properties from given force constants (36 atoms): 19 s on 4 vCPUs (Intel Xeon).", "phonopy, phonon density of states from given force constants (36 atoms): 3 s on 4 vCPUs (Intel Xeon).", "phonopy, phonon dispersion from given force constants (36 atoms): 2 s on 4 vCPUs (Intel Xeon).", "Together these used 11 vCPU-hours."]}}